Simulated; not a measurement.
{"formula": "MgFe2O4", "space_group": "Imma", "property": "the optical frequencies, with the atoms that move in each", "method": {"name": "lattice dynamics at Γ, starting from the crystal as relaxed in r²SCAN0", "program": "our DFT code", "run_in": "r²SCAN0", "as_run": ["Our DFT code calculated the vibrations at Γ from displacements in r²SCAN0, for the relaxed crystal, in its magnetic order. The force constants come from a coarser k-mesh than usual, on which soft polar vibrations come out too soft."], "in_general": "The harmonic frequencies at the zone centre of the primitive cell are calculated in the ground state's own method and magnetic order, for a metal or an insulator. They leave out the longitudinal shift, anharmonicity and the rest of the zone, so they can't show that a crystal is stable. Against 15 or more crystals' measurements, r²SCAN's and HSE06's highest frequency was typically 2 or 3% off, more if soft. Our DFT code gives the force constants, or VASP the forces on displaced atoms, from which our own scripts take them. The scripts impose the crystal's symmetry and the acoustic sum rule, and find the modes.", "caveats": ["The real crystal is a cubic spinel that is mostly inverse, with Mg and Fe mixed on the octahedral sites. This is an ordered model of the wholly inverse one, in Imma, whose a and b axes lie at 45° to the cube's."]}, "notes": ["Our DFT code calculated the vibrations at Γ from displacements in r²SCAN0, for the relaxed crystal, in its magnetic order. The force constants come from a coarser k-mesh than usual, on which soft polar vibrations come out too soft."], "values": {"lowest_optical_vibration_at_Γ_in_cm⁻¹": 157, "highest_vibration_at_Γ_without_the_longitudinal_shift_in_cm⁻¹": 747}, "structure": {"cell": {"a": 5.89, "b": 5.884, "c": 8.314}, "sites": [["Mg", "4a", 0, 0, 0], ["Fe", "4c", 0.25, 0.25, 0.25], ["Fe", "4e", 0, 0.25, 0.6194], ["O", "8h", 0, 0.0138, 0.2484], ["O", "8i", 0.2413, 0.25, 0.0117]], "relaxed_in": "r²SCAN0", "starting_structure": "a guess, made by putting its elements into the structure of NiFe2O4 from the Materials Project"}, "notes_on_the_results": {"notes": ["Optical vibrations at Γ in cm⁻¹, each with the element that has the largest share of its kinetic energy: 157 (83% Fe), 165 (72% Fe), 197 (57% Mg), 204 (92% Fe), 219 (76% Fe), 226 (77% Fe), 229 (79% Fe), 231 (70% Fe), 244 (47% Fe), 293 (60% Fe), 299 (59% Mg), 335 (99% O), 336 (100% O), 345 (78% O), 347 (100% O), 350 (100% O), 361 (98% O), 397 (60% O), 407 (56% O), 413 (72% O), 418 (53% O), 421 (71% O), 426 (49% Fe), 443 (60% Mg), 446 (46% Fe), 492 (86% O), 505 (84% O), 507 (73% Mg), 512 (82% O), 514 (98% O), 524 (92% O), 542 (86% O), 556 (85% O), 572 (94% O), 578 (84% O), 598 (95% O), 639 (94% O), 718 (99% O), 747 (100% O). In a polar crystal these are the transverse frequencies.", "Each element's frequency in cm⁻¹, if one of its atoms moved in every primitive cell, all in step, with the other atoms held, as a root mean square over sites and directions: Mg 374, Fe 299 and O 477. The root mean square of all the frequencies at Γ, with the three acoustic ones as zero, is 419 cm⁻¹."]}, "run_times": {"this_calculation": ["Our DFT code, r²SCAN0 finite-difference Γ-point phonons with their ground state (14 atoms, 3×3×3 k-mesh, spin-polarised): 16 min on 16 vCPUs (AMD EPYC)."]}}